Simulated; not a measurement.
{"formula": "KY2MnO5", "space_group": "Immm", "property": "magnetic ordering temperature, exchange couplings and magnons", "method": {"name": "r²SCAN linear response, with a classical Monte Carlo", "program": "The DFT code and UppASD 6.0.2", "known_error": "On insulators it came within a fifth of the measured ordering temperature for 10 of 16 in our first test, but within a quarter for only 3 of 11 in a second, where it gave 0.5 to 5 times the measured one."}, "notes": ["The spins are turned slightly, with all the electrons free to relax, and the energy is mapped on E = −Σ J e·e over pairs of unit vectors, so a positive J favours parallel spins.", "The response is on a k-mesh of 125 points, with 192 empty bands and a smearing of 0.05 eV.", "The response leaves out the U with which the crystal was relaxed.", "The Curie–Weiss temperature is much rougher than an ordering temperature, and can have the wrong sign where couplings compete.", "A coupling's neighbours are the number of such pairs that an atom of its first site has, on average.", "With the same couplings, quantum spins S would have mean-field and Curie–Weiss temperatures (S + 1)/S times as large as these classical ones.", "For Cr, Mn, Fe and Ni, r²SCAN's couplings are about 1.1 to 1.7 times too strong (judging by Alaei et al., arXiv:2504.15764). Classical spins order too low, which partly hides that in the temperature.", "The remaining notes are on the crystal's structure and ground state.", "In our tests on oxides, the gap in r²SCAN with a U missed measured ones by 0.5 eV on average, and was about as often too wide as too narrow.", "r²SCAN+U can choose the wrong magnetic order, or give one to a crystal that really has none."], "caution": "Some of these results are doubtful; see the notes after them.", "structure": {"cell": {"a": 3.678, "b": 5.832, "c": 11.294}, "sites": [["K", "2a", 0, 0, 0], ["Y", "4j", 0.5, 0, 0.2871], ["Mn", "2c", 0.5, 0.5, 0], ["O", "2d", 0.5, 0, 0.5], ["O", "8l", 0, 0.2276, 0.351]], "relaxed_in": "r²SCAN+U (U = 1.7 eV on Mn)", "starting_structure": "a calculated one, made by putting other elements into a structure from the Materials Project or the Crystallography Open Database and relaxing it with the learned potential PET-OMat"}, "values": {"neel_temperature_K": null, "mean_field_temperature_K": 363, "curie_weiss_temperature_K": -340, "model_keeps_the_order": true, "magnon_bandwidth_meV": 49, "fastest_magnon_speed_km_per_s": 26, "mean_spins_with_what_they_induce_μB": {"Mn": 3.94}, "chief_couplings": [{"pair": "Mn–Mn", "distance_Å": 3.68, "neighbours": 2, "spins": "opposed", "J_meV": -46.6}, {"pair": "Mn–Mn", "distance_Å": 6.62, "neighbours": 8, "spins": "half opposed", "J_meV": 0.6}, {"pair": "Mn–Mn", "distance_Å": 7.36, "neighbours": 2, "spins": "parallel", "J_meV": 0.23}]}, "ground_state": {"method": "r²SCAN+U", "program": "dft", "energy_above_hull_meV_per_atom": 32, "magnetic_order": "antiferromagnetic"}, "notes_on_the_results": {"notes": ["In this calculation it is an insulator.", "All of one atom's couplings add up to: Mn +93.9 meV. In such a sum each counts as positive where it favours this order. The model fades them out between 7 and 14 Å, and each sum is of the faded ones, though the chief couplings are given whole. In the model, parallel spins lie 91 meV per spin above this order, with the structure held.", "This order isn't quite stable in the model, but cooling it in UppASD finds nothing that is lower by a thousandth of its energy.", "In a classical Monte Carlo (UppASD) it orders at 20 K, against 363 K in mean field. Its couplings of over a twentieth of the strongest join the spins only into chains. The Monte Carlo's figure then rests on what little holds the order together, and on the shape of the sample that was simulated, so it isn't given as a value. Whether and where the real crystal orders would also depend on quantum fluctuations and on the anisotropy, which is left out.", "The magnons are from linear spin-wave theory without anisotropy. The long waves' speed in the slowest direction couldn't be settled."]}, "run_times": {"this_property": ["r²SCAN single point (18 atoms, 4×4×4 k-mesh, spin-polarised, light settings): 13 s on 16 vCPUs (Intel Xeon).", "r²SCAN single point with exchange couplings (18 atoms, 5×5×5 k-mesh, spin-polarised): 6.3 min on 16 vCPUs (Intel Xeon).", "UppASD, classical Heisenberg Monte Carlo temperature scan with the model's ground state and spin waves (2 spins and 100 couplings per cell, supercells of some thousands of spins): 32 s on 16 vCPUs (AMD EPYC).", "Together these used 1.9 vCPU-hours."]}}